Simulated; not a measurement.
{"material": "amorphous SiO₂/largely crystalline HfO₂ with an oxide layer of 50% Ac and 50% Ge", "family": "dipole layers between amorphous silica and largely crystalline hafnia", "design": {"dopant": "Ge", "codopant": "Ac", "share": 50}, "added_cations_1e14_per_cm2": {"Ac": 3.63, "Ge": 3.63}, "method": "Learned potentials made this structure. NEP89 quenched the two films, and PET-MAD relaxed them, and then, with every mass set to 25 u, melted the middle of the stack at 5000 K, held it at 3200 K for 4.5 ps, cooled it to 1400 K in 9 ps and then to 100 K, and relaxed it. r²SCAN at 500 eV (PAW, Γ point, dipole correction) then relaxed it for up to 12 steps, towards 0.12 eV/Å. Atoms tagged 0 stayed where the potentials put them, and those tagged 2 moved as one body. The undoped stacks' and crystalline oxides' values were calculated beforehand in the DFT code, with the same PAW files. A threshold shift is the vacuum step of a blank, which is the same stack with a layer of HfO₂, less this stack's.", "check_against_measurements": "This method missed its check: for six elements, differences between mean shifts were 0.32 V off, where 0.25 was allowed and predicting no change gives 0.44. That supports a large change's direction, and not its size. The other quantities are unchecked. No measured shift was compared for Ac. No measured shift was compared for Ge.", "limits": "There is no silicon channel, gate metal or fixed charge, and the layer was put at the interface by hand. The potentials have no explicit long-range electrostatics. PET-MAD's energies favour large dipoles more than r²SCAN's do, so it probably exaggerates differences between layers. The slab's free faces can set its gap. The melt's height is fixed by an assumed volume for each oxide, which the added thickness mostly repeats.", "note": "This is one small glass. Its step scatters from glass to glass by 0.6 to 1.2 V, depending on the layer, so only the mean of many is a prediction. A state's shares are as the DFT code divides it among the atoms, and another division would give other shares.", "zero_of_the_shifts": "The blank only adds HfO₂ to HfO₂, which should shift nothing, yet its vacuum step lies 0.26 ± 0.05 V from that of the stack with no layer, for an unknown cause. So the zero of these shifts is unsure by about that much, and those from the blank were mostly more negative than the measured ones.", "threshold_shift_of_all_cells_V": {"mean": -0.442, "standard_error": 0.082, "cells": 124, "mean_from_the_stack_with_no_layer": -0.177}, "left_out_of_the_mean_because": "the gap was under 0.2 eV", "r2SCAN": {"vacuum_step_hafnia_less_silica_eV": -1.38, "slab_gap_eV": 0.02, "highest_filled_state_shares": {"Si": 0.03, "O": 0.92, "Hf": 0.01, "Ac": 0.01, "Ge": 0.03}, "lowest_empty_state_shares": {"Si": 0.01, "O": 0.56, "Hf": 0.02, "Ac": 0.0, "Ge": 0.41}, "threshold_shift_V": -0.221, "largest_force_left_eV_per_angstrom": 0.436, "dopants": {"Ac": {"effective_coordination_number": 6.56, "oxygen_bond_angstrom": 2.589, "share_of_its_oxygens_on_Si": 0.18, "share_of_its_oxygens_on_Hf": 0.82}, "Ge": {"effective_coordination_number": 3.85, "oxygen_bond_angstrom": 1.776, "share_of_its_oxygens_on_Si": 0.27, "share_of_its_oxygens_on_Hf": 0.6}}, "Si_O_Si_bridges": 41, "oxygens_on_one_Si": 14, "O_O_bonds": 0}, "structure_from_the_learned_potentials": {"cell_angstrom": [10.5, 10.5, 29.0], "elements": "Si Si Si Si O Si O O O O O O O O Si O Si O O O O Si Si O Si O Si Si O Si O Si O O Si O O Si Si O Si O O O Si O Si O O O O O O O O Si O O O Si O O O O O O Si O O O Si O O O O Hf Hf Hf O O Hf O Hf O Hf O O Hf O O Hf Hf O O Hf Hf O O Hf Hf O O O O Hf O O Hf O Hf O O Hf O O O O O O O Hf O O O O Hf Hf O O O O O Hf Hf O O O O O O O O Hf Hf Ac O Ge O Ge Ac O O Ac Ac O Ge O O O O O O O O Ge O", "tags": "1011010101001010100110011001000000101001000111001101111100101101010111101222222221111221111221211111112211122121212122121112112122111222121222221111111111111111111111", "positions_angstrom": [[7.681, 9.48, 14.835], [0.029, 0.477, 6.014], [3.635, 0.138, 11.73], [1.384, 1.019, 9.711], [0.359, 4.674, 5.375], [7.32, 2.892, 10.859], [9.82, 3.483, 7.397], [7.772, 1.425, 11.375], [0.684, 6.24, 7.584], [1.562, 8.184, 19.427], [0.181, 1.954, 5.362], [3.672, 9.9, 7.666], [0.131, 7.17, 9.884], [10.15, 7.222, 5.386], [4.874, 3.804, 9.294], [7.643, 7.976, 5.464], [10.375, 5.909, 8.933], [6.54, 6.491, 7.262], [8.519, 3.264, 5.094], [4.254, 9.761, 10.445], [0.225, 7.773, 16.872], [5.299, 6.483, 8.274], [2.772, 0.63, 7.064], [4.133, 4.946, 12.537], [8.061, 10.327, 11.131], [7.267, 3.893, 7.316], [9.726, 9.904, 8.535], [2.959, 4.778, 11.401], [4.418, 3.445, 7.765], [9.18, 8.419, 5.89], [9.658, 9.838, 5.214], [4.358, 3.107, 6.195], [4.987, 6.878, 5.183], [2.139, 1.494, 8.293], [0.385, 3.606, 11.006], [1.559, 10.446, 6.222], [3.131, 9.052, 15.584], [0.732, 6.16, 5.954], [6.57, 6.749, 5.673], [5.103, 7.928, 8.989], [3.713, 6.039, 5.846], [9.44, 8.628, 7.509], [3.912, 6.239, 7.45], [2.304, 0.703, 10.983], [3.858, 9.02, 9.068], [2.546, 6.295, 10.98], [8.556, 4.02, 8.271], [9.779, 0.637, 7.458], [4.531, 1.241, 12.373], [8.134, 6.703, 12.337], [2.232, 6.563, 5.453], [0.399, 2.165, 10.264], [5.531, 5.331, 9.368], [7.64, 0.606, 14.832], [8.367, 3.239, 9.636], [1.593, 7.561, 10.518], [7.074, 5.351, 5.023], [8.817, 5.601, 8.594], [9.672, 3.778, 12.027], [9.993, 3.36, 5.785], [0.454, 4.646, 9.752], [3.286, 9.456, 12.885], [3.708, 4.437, 5.498], [0.613, 10.119, 9.34], [3.584, 1.677, 6.106], [1.705, 3.923, 11.923], [7.146, 3.866, 5.691], [3.517, 3.946, 10.14], [2.481, 8.224, 9.33], [8.522, 10.09, 9.563], [2.759, 8.48, 14.073], [5.812, 2.971, 5.461], [3.137, 7.076, 17.615], [0.747, 6.72, 23.924], [7.75, 6.72, 23.917], [4.25, 0.101, 22.446], [5.999, 2.766, 23.547], [7.749, 0.103, 22.448], [5.999, 4.236, 22.154], [9.502, 6.765, 21.961], [9.498, 2.765, 23.554], [5.991, 5.353, 18.008], [2.006, 8.672, 17.256], [0.668, 0.254, 20.359], [8.775, 8.064, 17.423], [6.0, 6.764, 21.961], [9.5, 4.237, 22.163], [7.223, 4.739, 16.253], [8.14, 2.776, 19.613], [4.307, 5.229, 20.27], [7.394, 1.096, 16.758], [7.75, 5.351, 22.444], [7.745, 3.913, 23.974], [0.689, 5.78, 20.333], [0.75, 5.353, 22.45], [9.272, 4.501, 19.315], [4.339, 0.392, 20.405], [9.213, 1.115, 17.598], [10.006, 8.005, 12.967], [2.492, 0.399, 19.467], [8.998, 4.482, 17.38], [7.635, 0.157, 20.368], [2.496, 1.517, 21.964], [2.498, 9.489, 22.163], [9.306, 1.008, 19.692], [6.62, 2.898, 16.875], [3.885, 7.22, 13.986], [0.747, 0.103, 22.45], [6.001, 1.513, 21.964], [6.01, 6.385, 19.682], [2.496, 6.768, 21.966], [3.707, 9.679, 18.295], [4.249, 5.352, 22.445], [2.559, 4.887, 15.038], [4.251, 6.718, 23.92], [7.709, 6.72, 16.403], [9.498, 9.488, 22.158], [4.25, 3.911, 23.972], [9.094, 8.718, 14.695], [6.0, 9.486, 22.157], [5.479, 9.543, 19.4], [1.015, 2.793, 16.767], [0.198, 2.962, 19.43], [0.749, 1.471, 23.925], [4.479, 7.776, 19.885], [10.229, 7.78, 20.152], [2.499, 2.765, 23.55], [9.143, 9.647, 12.13], [7.748, 9.162, 23.974], [0.746, 9.163, 23.975], [2.963, 2.262, 18.932], [10.165, 5.974, 13.442], [2.69, 6.397, 19.535], [2.498, 8.016, 23.551], [4.25, 9.16, 23.974], [0.749, 3.913, 23.977], [6.418, 8.667, 14.232], [7.749, 1.47, 23.923], [6.069, 0.588, 18.184], [4.248, 1.469, 23.919], [2.499, 4.238, 22.161], [9.499, 1.516, 21.967], [6.0, 8.014, 23.547], [9.498, 8.014, 23.547], [5.925, 7.605, 12.057], [7.203, 4.122, 11.934], [8.614, 4.998, 12.833], [7.63, 5.293, 20.364], [3.948, 5.393, 14.227], [0.388, 5.46, 15.6], [6.755, 8.062, 18.719], [1.371, 0.15, 17.714], [5.736, 2.731, 19.55], [5.306, 7.671, 16.284], [1.245, 7.965, 14.255], [1.601, 3.242, 18.372], [7.404, 9.387, 16.528], [9.243, 6.662, 18.889], [9.399, 9.234, 19.046], [5.466, 5.415, 15.124], [5.896, 2.807, 10.015], [6.724, 9.472, 11.312], [1.112, 8.378, 11.778], [8.304, 4.526, 14.563], [0.378, 1.093, 16.357], [2.035, 4.897, 18.269]]}, "structure_after_r2SCAN": {"cell_angstrom": [10.5, 10.5, 29.0], "elements": "Si Si Si Si O Si O O O O O O O O Si O Si O O O O Si Si O Si O Si Si O Si O Si O O Si O O Si Si O Si O O O Si O Si O O O O O O O O Si O O O Si O O O O O O Si O O O Si O O O O Hf Hf Hf O O Hf O Hf O Hf O O Hf O O Hf Hf O O Hf Hf O O Hf Hf O O O O Hf O O Hf O Hf O O Hf O O O O O O O Hf O O O O Hf Hf O O O O O Hf Hf O O O O O O O O Hf Hf Ac O Ge O Ge Ac O O Ac Ac O Ge O O O O O O O O Ge O", "tags": "1011010101001010100110011001000000101001000111001101111100101101010111101222222221111221111221211111112211122121212122121112112122111222121222221111111111111111111111", "positions_angstrom": [[7.513, 9.445, 14.551], [0.029, 0.477, 6.014], [3.733, 0.2, 11.573], [1.382, 1.012, 9.686], [0.359, 4.674, 5.375], [7.304, 2.867, 10.826], [9.82, 3.483, 7.397], [7.688, 1.371, 11.336], [0.684, 6.24, 7.584], [1.353, 8.317, 19.019], [0.181, 1.954, 5.362], [3.672, 9.9, 7.666], [0.166, 7.212, 9.867], [10.15, 7.222, 5.386], [4.866, 3.795, 9.272], [7.643, 7.976, 5.464], [10.376, 5.93, 8.932], [6.54, 6.491, 7.262], [8.519, 3.264, 5.094], [4.432, 10.073, 10.226], [0.049, 7.57, 16.56], [5.299, 6.483, 8.274], [2.772, 0.63, 7.064], [4.174, 4.86, 12.333], [7.979, 10.273, 11.089], [7.267, 3.893, 7.316], [9.726, 9.904, 8.535], [2.939, 4.707, 11.28], [4.418, 3.445, 7.765], [9.18, 8.419, 5.89], [9.658, 9.838, 5.214], [4.358, 3.107, 6.195], [4.987, 6.878, 5.183], [2.139, 1.494, 8.293], [0.382, 3.574, 10.965], [1.559, 10.446, 6.222], [3.348, 9.126, 15.214], [0.732, 6.16, 5.954], [6.57, 6.749, 5.673], [5.113, 7.93, 9.008], [3.713, 6.039, 5.846], [9.44, 8.628, 7.509], [3.912, 6.239, 7.45], [2.331, 0.726, 10.95], [3.935, 9.095, 9.062], [2.534, 6.222, 10.866], [8.556, 4.02, 8.271], [9.779, 0.637, 7.458], [4.536, 1.304, 12.359], [8.243, 6.69, 12.239], [2.232, 6.563, 5.453], [0.376, 2.137, 10.232], [5.504, 5.34, 9.394], [7.459, 0.564, 14.432], [8.364, 3.2, 9.616], [1.624, 7.54, 10.54], [7.074, 5.351, 5.023], [8.817, 5.601, 8.594], [9.7, 3.723, 12.02], [9.993, 3.36, 5.785], [0.427, 4.657, 9.755], [3.44, 9.396, 12.553], [3.708, 4.437, 5.498], [0.61, 10.105, 9.352], [3.584, 1.677, 6.106], [1.716, 3.855, 11.861], [7.146, 3.866, 5.691], [3.453, 3.872, 10.017], [2.581, 8.356, 9.525], [8.512, 10.08, 9.55], [2.828, 8.526, 13.782], [5.812, 2.971, 5.461], [2.808, 6.984, 17.133], [0.439, 6.765, 23.505], [7.443, 6.764, 23.498], [3.942, 0.146, 22.028], [5.692, 2.81, 23.128], [7.442, 0.148, 22.029], [5.692, 4.281, 21.736], [9.194, 6.809, 21.543], [9.191, 2.81, 23.135], [5.771, 5.345, 17.663], [1.824, 8.591, 16.55], [0.36, 0.242, 19.931], [8.64, 8.073, 16.983], [5.693, 6.808, 21.542], [9.193, 4.281, 21.744], [7.113, 4.749, 15.99], [7.897, 2.794, 19.24], [4.002, 5.268, 19.854], [7.063, 1.103, 16.33], [7.442, 5.396, 22.025], [7.438, 3.958, 23.556], [0.413, 5.827, 19.895], [0.442, 5.398, 22.031], [9.064, 4.588, 19.076], [4.007, 0.291, 19.989], [8.947, 1.191, 17.161], [9.953, 7.986, 12.974], [2.228, 0.042, 19.058], [8.844, 4.486, 17.154], [7.302, 0.149, 19.94], [2.189, 1.561, 21.546], [2.191, 9.534, 21.744], [8.996, 1.053, 19.378], [6.412, 2.917, 16.53], [3.699, 7.106, 13.67], [0.44, 0.148, 22.031], [5.694, 1.558, 21.545], [5.732, 6.418, 19.316], [2.188, 6.812, 21.547], [3.476, 9.597, 17.796], [3.942, 5.396, 22.027], [2.559, 4.696, 14.817], [3.944, 6.763, 23.501], [7.535, 6.711, 16.091], [9.191, 9.532, 21.739], [3.943, 3.956, 23.554], [8.993, 8.75, 14.691], [5.693, 9.53, 21.738], [5.311, 9.594, 19.016], [0.771, 2.714, 16.496], [-0.063, 2.954, 19.148], [0.441, 1.515, 23.506], [4.188, 7.795, 19.438], [9.979, 7.911, 19.747], [2.192, 2.81, 23.131], [9.062, 9.608, 12.122], [7.44, 9.206, 23.556], [0.439, 9.208, 23.556], [2.627, 1.987, 18.554], [10.244, 6.013, 13.397], [2.432, 6.465, 19.106], [2.191, 8.06, 23.132], [3.942, 9.205, 23.555], [0.442, 3.958, 23.558], [6.375, 8.514, 13.922], [7.442, 1.515, 23.505], [5.775, 0.629, 17.78], [3.941, 1.514, 23.5], [2.192, 4.282, 21.742], [9.191, 1.561, 21.549], [5.692, 8.058, 23.128], [9.191, 8.059, 23.129], [5.924, 7.284, 11.857], [7.235, 4.139, 11.856], [8.675, 4.988, 12.744], [7.338, 5.301, 19.967], [3.895, 5.29, 14.016], [0.372, 5.228, 15.563], [6.499, 8.061, 18.375], [1.046, -0.016, 17.136], [5.456, 2.819, 19.108], [5.174, 7.635, 16.035], [1.281, 8.332, 14.351], [1.388, 3.13, 18.182], [7.14, 9.417, 16.215], [8.969, 6.75, 18.573], [9.149, 9.313, 18.589], [5.467, 5.423, 14.764], [5.873, 2.799, 10.004], [6.694, 9.335, 11.238], [1.181, 8.248, 11.896], [8.345, 4.466, 14.418], [0.019, 1.128, 16.267], [1.836, 4.766, 17.945]]}, "run_times": ["melt and quench of 2 cells with the learned potential PET-MAD, 64 runs (166 atoms): 2,563 to 6,130 s each on 4 vCPUs (AMD EPYC, Intel Xeon).", "r²SCAN relaxation, 128 runs (166 atoms): 280 to 3,673 s each on 16 vCPUs (AMD EPYC, Intel Xeon).", "HSE06 single point, 4 runs (166 atoms): 729 to 1,142 s each on 16 vCPUs (AMD EPYC)."]}